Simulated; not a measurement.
{"step": "CH2NC* → CHNC* + H*", "face": "Mo(111)", "about": "Part of a network of reactions for the thermal atomic layer deposition of Mo on itself. The slab was cut from the crystal at rev-vdW-DF2's lattice (a = 3.149 Å), and is 9.7 Å thick, with its lowest 50% of atoms held. In rev-vdW-DF2 its surface energy is 8% above that of the lowest face that was tried, (110). In rev-vdW-DF2's tests of this slab with Cl, CO and an adatom, a finer k-mesh than the energies' moved an energy of adsorption by up to 0.03 eV (1.5%), a wider cell (where the site was the same) by 0.010 eV (0.6%), and more held layers by 0.06 eV (3.7%), where the percentages are of those energies' mean size.", "method": "Plane-wave PAW DFT in our DFT code. rev-vdW-DF2 made the structures and vibrations, from starts that learned potentials proposed, and r²SCAN+rVV10, optB88-vdW and RPBE are single points on those structures. optB88-vdW is close kin to rev-vdW-DF2, so their agreement shows little, and RPBE has no dispersion, so it binds large fragments too weakly. A star marks what is adsorbed. Each fragment is alone in its cell on a clean face, where a film that grows is crowded and rough. Energies are electronic, with no zero-point energy unless they say so. The slab is Mo84, with its lowest 42 atoms held, in a cell of 1.20 nm² by 25 Å, with a dipole correction. Its k-mesh is 2×2 shifted for structures and 3×3 shifted for energies, which are extrapolated from a Gaussian smearing of 0.2 eV. Each energy had a search for lower electronic states. rev-vdW-DF2's also tested for a magnet, and the other methods have spin only where it found one. Wavenumbers are with the slab held still, so by the reduced mass the stretch of a bond to one of its atoms is too low, by up to about half where that atom is much the lighter. Reactants and products are each at their lowest found, and apart, from runs that aren't among those timed here. Atoms count as bonded within 1.22 times the sum of their covalent radii plus 0.1 Å, and hollows of different stacking aren't told apart.", "search": "The learned potential PET-MAD began 18 scans and 40 guesses with the bonds half made, and refined the lowest, which it also tried at 24 other places. Another learned potential climbed from 32 copies of the lowest tops. DFT tried 2 of the lowest paths, and a lower one may exist. Moves between sites and conformers are taken to be faster than the step. One calculator jumped between all these structures, which is the likely cause of any warning on its trajectory's energy.", "known_errors": ["Against 15 barriers of small molecules on Ru, Rh, Ir and NiAl, derived from measurements (three are those of functionals that match molecular beams, one of them RPBE), the mean absolute error was 0.41 eV (46% of the mean size) in rev-vdW-DF2, 0.50 (55%) in r²SCAN+rVV10, 0.35 (39%) in optB88-vdW and 0.16 (18%) in RPBE. On average rev-vdW-DF2 put the 7 from the gas 0.56 eV (77%) too low, the 5 splittings on the surface 0.29 eV (31%) too low and the 3 recombinations 0.28 eV (22%) too high. In rev-vdW-DF2, 29 differences between them of over 0.2 eV (0.87 on average) were 58% off, and 86% had the right sign. So rev-vdW-DF2 missed our pass mark (0.2 eV and 25%, with differences under 50% off and 85% right in sign). RPBE met it. Trends between faces are barely tested. No measured case had a halogen, a precursor or a large ligand, or was on Mo or a silicide.", "A random 162 steps were searched again on PET-MAD alone, about three times as hard and from another seed. In rev-vdW-DF2 its top was over 0.1 eV lower (about 14% of a typical barrier) in 24, and that much higher in 11. Only 10 of the lower ones were converged saddles that lead to the products, and those were at most 0.5 eV lower.", "As a test of the program alone, VASP made r²SCAN+rVV10 single points on the same structures for 1099 steps of smaller fragments without spin. Its barriers differed from our DFT code's by a mean 0.004 eV (0.6% of their mean size), and by at most 0.03."], "outcome": "The top is a saddle that was converged on DFT's forces, with a negative curvature along its mode. DFT relaxations from its two sides gave the structures before and after it. Those could stop at 0.05 eV/Å, so either may be a shelf and no true minimum.", "top_above_the_reactants_eV": {"rev-vdW-DF2": 0.39, "r²SCAN+rVV10": 0.38, "optB88-vdW": 0.44, "RPBE": 0.35, "range": "0.09 eV, 23% of their mean size (0.06 eV without RPBE)"}, "reaction_energy_eV": {"rev-vdW-DF2": -0.32, "r²SCAN+rVV10": -0.38, "optB88-vdW": -0.3, "RPBE": -0.4, "range": "0.10 eV, 29% of their mean size (0.08 eV without RPBE)", "signs": "agree"}, "rates": {"about": "By transition-state theory, at kT/h over the highest in free energy of the top and the two sides, with no tunnelling, diffusion or count of equivalent paths. Where two fragments meet, a constant is per site, and is to be multiplied by both coverages. The adsorbate's atoms vibrate harmonically on a rigid slab, with imaginary modes and those under 50 cm⁻¹ raised to that, which understates the entropy of what is loosely bound.", "°C": [200, 300, 400], "forward": {"rev-vdW-DF2_zero_point_change_to_the_top_eV": -0.14, "rev-vdW-DF2_prefactor_over_the_top_at_300_°C_per_s": "5.6e+12", "log10_rate_constant_per_s": {"rev-vdW-DF2": [10.1, 10.6, 10.9], "r²SCAN+rVV10": [10.1, 10.6, 11.0], "optB88-vdW": [9.6, 10.2, 10.6], "RPBE": [10.5, 10.9, 11.2], "range": [0.9, 0.7, 0.6], "range_without_RPBE": [0.5, 0.4, 0.4]}}, "backward": {"rev-vdW-DF2_zero_point_change_to_the_top_eV": -0.01, "rev-vdW-DF2_prefactor_over_the_top_at_300_°C_per_s": "6.1e+12", "log10_rate_constant_per_s": {"rev-vdW-DF2": [5.3, 6.6, 7.6], "r²SCAN+rVV10": [4.7, 6.1, 7.1], "optB88-vdW": [5.0, 6.4, 7.3], "RPBE": [4.8, 6.2, 7.2], "range": [0.6, 0.5, 0.5], "range_without_RPBE": [0.6, 0.5, 0.5]}}}, "in_rev-vdW-DF2": {"apart": {"CH2NC*": "C to 4 Mo; N to 3 Mo; C to 1 Mo", "CHNC*": "C to 4 Mo; N to 1 Mo; C to 3 Mo", "H*": "H to 2 Mo"}, "along_the_path": {"before": {"eV_against_the_top_on_the_structures_mesh": -0.31, "parting_C3–H4_Å": 1.15, "bonded": "C to 4 Mo; N to 1 Mo; C to 2 Mo; H to 1 Mo"}, "top": {"eV_against_the_top_on_the_structures_mesh": 0.0, "parting_C3–H4_Å": 1.51, "bonded": "C to 4 Mo; N to 1 Mo; C to 2 Mo; H to 1 Mo"}, "after": {"eV_against_the_top_on_the_structures_mesh": -0.8, "parting_C3–H4_Å": 2.86, "bonded": "C to 4 Mo; N to 1 Mo; C to 3 Mo; H to 2 Mo"}}, "at_the_top": {"bonds_to_the_slab_Å": {"C1–Mo(s)": [2.12, 2.18, 2.21, 2.3], "N2–Mo(s)": [2.18], "C3–Mo(s)": [2.16, 2.64], "H4–Mo(s)": [1.84]}, "own_bonds_Å": {"C1–N2": 1.37, "N2–C3": 1.39, "C3–H5": 1.11}, "bader_charge_e": -1.64, "bader_charges_e": {"C1": -0.44, "N2": -1.1, "C3": 0.02, "H4": -0.16, "H5": 0.04}, "work_function_eV": {"clean": 4.27, "with_it": 4.33}, "d_band_centre_of_the_bonded_atoms_when_clean_eV": -0.16, "largest_move_of_a_slab_atom_Å": 0.23, "wavenumbers_cm-1": "964i 175 255 298 379 408 473 572 719 875 1020 1113 1222 1560 2919", "structure_Å": "C1 0.00 0.00 0.52; N2 -0.93 -0.03 1.53; C3 -1.91 -1.01 1.45; H4 -0.99 -2.19 1.22; H5 -2.48 -1.08 2.39; Mo(s) -0.70 -0.72 -1.55; Mo(s) 1.08 1.35 -0.71; Mo(s) -1.56 1.51 0.12; Mo(s) 1.77 -1.18 0.02; Mo(s) -3.26 -0.25 -0.69; Mo(s) -2.37 -2.60 0.06"}}, "run_times": ["a search for a fragment's poses with the learned potential PET-MAD (89 atoms): 515 s on 16 vCPUs (Intel Xeon).", "a search for a step's saddles with the learned potential PET-MAD (89 atoms): 341 s on 16 vCPUs (Intel Xeon).", "rev-vdW-DF2 search for a saddle and its ends in our DFT code, with the learned potential PET-MAD choosing the steps (89 atoms): 1,169 s on 16 vCPUs (Intel Xeon).", "rev-vdW-DF2 relaxation of a slab in our DFT code (84 atoms): 71 s on 16 vCPUs (Intel Xeon).", "rev-vdW-DF2 single point on a slab in our DFT code, with a search for lower electronic states, 3 runs (84 to 89 atoms): 55 to 1,239 s each on 16 vCPUs (AMD EPYC, Intel Xeon).", "r²SCAN+rVV10 single point on a slab in our DFT code, with a search for lower electronic states, 2 runs (84 to 89 atoms): 183 to 256 s each on 16 vCPUs (AMD EPYC).", "optB88-vdW single point on a slab in our DFT code, with a search for lower electronic states, 2 runs (84 to 89 atoms): 81 to 101 s each on 16 vCPUs (AMD EPYC, Intel Xeon).", "RPBE single point on a slab in our DFT code, with a search for lower electronic states, 2 runs (84 to 89 atoms): 76 to 168 s each on 16 vCPUs (AMD EPYC, Intel Xeon).", "searches for saddles and their ends with a learned potential, and not DFT (89 atoms): 17 s on one shared H100.", "rev-vdW-DF2 force constants of an adsorbate by finite differences in our DFT code (89 atoms): 1,260 s on 16 vCPUs (Intel Xeon)."]}